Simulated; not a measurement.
{"formula": "WMnIr6", "space_group": "P4/mmm", "property": "Bader charges", "method": {"name": "r²SCAN, with Bader's analysis of the density", "program": "our DFT code", "known_error": "In our tests on over 100 crystals, our DFT code's and VASP's mean charges of an element differed by 0.01 e in the median, and by about 0.3 e at most, in perchlorates, where our DFT code's match a calculation with all the electrons."}, "notes": ["A Bader charge is not an oxidation state: in a salt it's usually smaller, and in an alloy it also counts how the atoms share the space.", "Our own script averages the atoms' charges, and gives any maximum of the density on a bond between two like atoms of a non-metal or metalloid to those atoms.", "Electrons between the atoms, as in an electride, count as an atom's unless the density has a maximum there.", "The values leave out spin–orbit coupling.", "The remaining notes are on the crystal's structure and ground state.", "r²SCAN can give a metal moments that are too large, or that the real one lacks, and can choose the wrong order."], "values": {"mean_charges_e": {"W": 1.39, "Mn": 1.04, "Ir": -0.41}, "mean_basin_volumes_Å3": {"W": 11.7, "Mn": 9.2, "Ir": 15.5}}, "structure": {"cell": {"a": 5.443, "c": 3.85}, "sites": [["W", "1a", 0, 0, 0], ["Mn", "1c", 0.5, 0.5, 0], ["Ir", "2f", 0, 0.5, 0], ["Ir", "4k", 0.2478, 0.2478, 0.5]], "relaxed_in": "r²SCAN", "starting_structure": "a calculated one from the Alexandria database"}, "ground_state": {"method": "r²SCAN", "program": "our DFT code", "energy_above_hull_meV_per_atom": 0, "magnetic_order": "ferromagnetic"}, "run_times": {"this_property": ["Our DFT code, r²SCAN single point with Bader charges (8 atoms, 896 k-points, spin-polarised): 91 s on 4 vCPUs (AMD EPYC)."]}}